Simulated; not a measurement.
{"formula": "CsTi3Bi5", "space_group": "P6/mmm", "property": "the elastic constants, and the bulk, shear and Young's moduli", "method": {"name": "small strains, starting from the crystal as relaxed in r²SCAN", "program": "our DFT code", "run_in": "r²SCAN", "as_run": ["Our DFT code strained the relaxed crystal, in r²SCAN."], "by_quantity": ["bulk modulus: r²SCAN, Hill's mean"], "in_general": "The cell is strained slightly along each independent direction, its atoms are relaxed, and the elastic constants are read from the stresses, in the ground state's own method and magnetic order. The moduli are Hill's means for a dense polycrystal at 0 K. They say how a perfect crystal gives at first, and nothing of when it yields or breaks. Our DFT code, VASP or ABINIT gives the forces and stresses, and our own scripts fit the constants to them. Outside our DFT code they also relax the atoms, and they correct VASP's stress for its cutoff."}, "notes": ["Our DFT code strained the relaxed crystal, in r²SCAN."], "caution": "Some of these results are doubtful; see the notes after them.", "structure": {"cell": {"a": 5.802, "c": 9.753}, "sites": [["Cs", "1a", 0, 0, 0], ["Ti", "3g", 0.5, 0, 0.5], ["Bi", "1b", 0, 0, 0.5], ["Bi", "4h", "1/3", "2/3", 0.2507]], "relaxed_in": "r²SCAN", "starting_structure": "a calculated one from the Open Quantum Materials Database"}, "values": {"bulk_modulus_in_GPa": 26, "shear_modulus_in_GPa": 15, "Young's_modulus_in_GPa": 37}, "notes_on_the_results": {"notes": ["Elastic constants in GPa (atoms relaxed under strains of about 2%, x along a and y in the plane of a and b): C₁₁ = 81.2, C₁₂ = 34.9, C₁₃ = 11.8, C₃₃ = 20.3, C₄₄ = 9.3.", "A polycrystal, by Hill's mean: bulk modulus 26.1 GPa, shear modulus 14.6 GPa, Young's modulus 36.9 GPa, Poisson's ratio 0.26. The crystal is so anisotropic that the mean is only a rough guide, since Reuss's and Voigt's bounds put the bulk modulus between 19.0 and 33.3 GPa.", "A strain moves atoms by up to 0.06 Å, so a constant may depend on the strain's size."]}, "run_times": {"this_calculation": ["Our DFT code, r²SCAN relaxation in a fixed cell for the elastic constants, 5 runs (9 atoms, 1,008 k-points): from 27 s to 2.7 min (both of those: 4 steps) on 16 vCPUs, summing to 6.1 min.", "Our DFT code, r²SCAN single point for the elastic constants (9 atoms, 1,008 k-points): 11 s on 16 vCPUs (Intel Xeon).", "Together these used 1.7 vCPU-hours."]}}